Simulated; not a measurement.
{"formula": "MnGeSe3", "space_group": "P2_1/m", "property": "lattice thermal conductivity", "of": {"temperature_K": 300}, "method": {"name": "the phonons' Boltzmann equation with three-phonon, four-phonon and isotope scattering but none by electrons or spins, and wave-like tunnelling between branches, on forces from r²SCAN+rVV10", "program": "The DFT code, phono3py 4.13 and FourPhonon 1.3, with our own scripts for the force constants", "known_error": "In our test on six metals, against the lattice's part in published calculations that have the electrons' scattering, three came within 15% and three were about 2 to 4 times too high, and four carbides and nitrides that we checked for their high values were 4 to 9 times too high."}, "notes": ["The crystal is taken as perfectly ordered, and any mixing of its elements on one kind of site, as in a solid solution, would usually lower the conductivity, and greatly if their masses differ widely.", "The conductivity is a mean over directions, for the perfect lattice as it is at 0 K, whether or not that survives to this temperature.", "The force constants were fitted to the forces in 142 randomly displaced supercells, without the long-range forces of Born charges, which need a gap.", "Across weak bonds the value is the least sure: in three layered crystals, other random supercells moved it by 11 to 24%, and the ratio of the best direction to the worst by up to 37%.", "The forces are those of the ferromagnetic state that was calculated, at 0 K. Heat that the spins carry is left out, and so is their scattering of phonons. That scattering would lower the lattice's part, above all where the spins are disordered.", "The strongest bonds set the cubic forces' share, which says little of a loosely held atom.", "The carriers' medians are weighted by the heat that each mode carries, and that of the free path needn't be the product of the other two. These medians follow whichever modes still carry the heat, so more scattering can raise them.", "The carriers' speed along a direction is only its part that way, and the figures that name no direction are of the mean.", "Branches are counted from the lowest at each wavevector.", "The phonons' mesh has 945 wavevectors, and a listed mode's share of the heat is that of all its equivalent wavevectors together. The modes nearest Γ also stand for the longer waves that the mesh misses, so their shares, and those of the lowest frequencies, depend on the mesh.", "Tunnelling between branches is in the conductivity, and is left out of the shares of the heat and of the medians.", "An element's sites are numbered in the order in which the structure lists them.", "The heat capacity and the diffusivity too are the vibrations' alone.", "The supercells' electrons are smeared by 0.2 eV, which weakens any anomaly that comes from the Fermi surface.", "Wavevectors q are in the reciprocal axes of the conventional cell.", "The remaining notes are on the crystal's structure and ground state.", "Without a U, r²SCAN+rVV10 can turn an insulating sulfide or selenide with moments into a metal, as r²SCAN did GaV₄S₈ in our tests, though most such metals had no gap in HSE06 either.", "r²SCAN+rVV10 can give a metal moments that are too large, or that the real one lacks, and can choose the wrong order."], "values": {"conductivity_W_per_m_K": 2.5, "conductivity_by_axis_W_per_m_K": {"a": 2.8, "b": 3.9, "c": 0.7}, "isotopically_pure_conductivity_W_per_m_K": 2.5, "conductivity_in_100_nm_grains_W_per_m_K": 1.9, "conductivity_by_axis_within_one_100_nm_grain_W_per_m_K": {"a": 2.1, "b": 3.2, "c": 0.36}, "frequency_below_which_heat_is_carried_in_100_nm_grains_cm-1": {"50%": 53, "90%": 103}, "percent_of_heat_by_the_lowest_three_branches_in_100_nm_grains": 66, "lattice_thermal_diffusivity_mm2_per_s": 1.4, "isochoric_heat_capacity_MJ_per_m3_K": 1.82, "heat_carriers": {"median_free_path_nm": 19, "median_speed_km_per_s": 2.0, "median_lifetime_ps": 7.8, "percent_of_heat_capacity_that_carries_half_the_heat": 1.5}, "heat_carriers_along_the_best_direction": {"median_speed_km_per_s": 1.6, "median_lifetime_ps": 6.6, "percent_of_heat_capacity_that_carries_half_the_heat": 2.0}, "heat_carriers_along_the_worst_direction": {"median_speed_km_per_s": 1.4, "median_lifetime_ps": 56, "percent_of_heat_capacity_that_carries_half_the_heat": 0.04}, "frequency_below_which_heat_is_carried_cm-1": {"50%": 45, "90%": 95}, "percent_of_heat_by_frequency_cm-1": {"0 to 20": 15, "20 to 40": 33, "40 to 60": 18, "60 to 80": 16, "80 to 100": 9, "100 to 120": 5, "over 120": 4}, "percent_of_heat_by_branch": {"1": 24, "2": 24, "3": 26, "4": 4, "5": 3, "6": 2, "7 to 30": 17}, "modes_that_carry_the_most_heat": [{"branch": 3, "at": "q = (0, 0, 1/7)", "equivalent_wavevectors": 2, "frequency_cm-1": 14, "speed_km_per_s": 2.7, "lifetime_ps": 120, "percent_of_heat": 2.4}, {"branch": 3, "at": "q = (0, 1/15, 1/7)", "equivalent_wavevectors": 4, "frequency_cm-1": 28, "speed_km_per_s": 4.0, "lifetime_ps": 24, "percent_of_heat": 2.2}, {"branch": 3, "at": "q = (0, 1/15, 0)", "equivalent_wavevectors": 2, "frequency_cm-1": 27, "speed_km_per_s": 4.2, "lifetime_ps": 27, "percent_of_heat": 1.8}, {"branch": 3, "at": "q = (1/9, 1/15, 0)", "equivalent_wavevectors": 4, "frequency_cm-1": 36, "speed_km_per_s": 4.1, "lifetime_ps": 18, "percent_of_heat": 1.7}, {"branch": 3, "at": "q = (1/9, 0, 0)", "equivalent_wavevectors": 2, "frequency_cm-1": 25, "speed_km_per_s": 4.2, "lifetime_ps": 23, "percent_of_heat": 1.4}, {"branch": 1, "at": "q = (0, 1/15, 1/7)", "equivalent_wavevectors": 4, "frequency_cm-1": 15, "speed_km_per_s": 2.0, "lifetime_ps": 56, "percent_of_heat": 1.3}, {"branch": 3, "at": "q = (1/9, 1/15, −1/7)", "equivalent_wavevectors": 4, "frequency_cm-1": 37, "speed_km_per_s": 4.0, "lifetime_ps": 16, "percent_of_heat": 1.3}, {"branch": 3, "at": "q = (1/9, 1/15, 1/7)", "equivalent_wavevectors": 4, "frequency_cm-1": 36, "speed_km_per_s": 3.9, "lifetime_ps": 15, "percent_of_heat": 1.2}], "heat_capacity_weighted_anharmonic_linewidth_percent_of_frequency": 2.1, "cubic_forces_at_classical_thermal_displacements_percent_of_harmonic": 22, "four_phonon_percent_of_heat_carrying_phonons_scattering": 10, "tunnelling_percent_of_conductivity": 6}, "structure": {"cell": {"a": 6.471, "b": 3.654, "c": 9.207, "beta": 89.86}, "sites": [["Mn", "2e", 0.0768, 0.25, 0.3262], ["Ge", "2e", 0.425, 0.25, 0.6979], ["Se", "2e", 0.0823, 0.25, 0.825], ["Se", "2e", 0.3978, 0.25, 0.1648], ["Se", "2e", 0.7719, 0.25, 0.5097]], "relaxed_in": "r²SCAN+rVV10", "starting_structure": "a calculated one from the Alexandria database"}, "ground_state": {"method": "r²SCAN+rVV10", "program": "dft", "energy_above_hull_meV_per_atom": 63, "magnetic_order": "ferromagnetic"}, "notes_on_the_results": {"notes": ["In r²SCAN+rVV10 the crystal has no gap, or one of under 0.1 eV. Heat that electrons carry, which is most of a good metal's, is left out, and so is their scattering of phonons. In our test, InAs, InSb and black phosphorus, whose calculated gaps are under 0.1 eV, came within 13% of their measured conductivities. Cu, TiC and θ-TaN came within 15% of the lattice's part in published calculations that have that scattering, but W was 4 times as high. Al was about 2 to 3.5 times as high as published even without it. TiN, HfN, TaC and NbC, which were checked for their high values, were 4 to 9 times as high as published lattice parts.", "The conductivity would be 14% higher without four-phonon scattering, and 3% lower in the relaxation-time approximation.", "Our own correction for the longest sound waves, which phono3py's mesh samples poorly, gives 9% of the conductivity.", "The grains' walls are taken to scatter every phonon. The conductivity in grains includes 0.15 W/(m K) of tunnelling, which was calculated again with the walls' scattering added to the modes' widths. The values by axis within one grain include tunnelling.", "Tunnelling isn't calculated again for the mean values without four-phonon scattering and with one isotope of each element, but is held at 0.15 W/(m K).", "By the fitted force constants, the lowest optical mode at Γ is 51 cm⁻¹, moving the atoms mostly along b, with 51% of its kinetic energy on Se (38% on Se2 and 12% on Se1) and 45% on Ge; and the lowest mode of the waves that double the cell, at q = (0, 0, 1/2), is 13 cm⁻¹, moving the atoms mostly along b, with 66% of its kinetic energy on Se (23% on Se3 and 22% on Se1), 19% on Ge and 16% on Mn. Under 40 cm⁻¹ the fit can be off by tens of cm⁻¹, and can hide a weak instability. A mode can be low because its atoms are heavy, so these shares needn't show which atom is held most loosely.", "A separate calculation of its harmonic spectrum, by frozen waves, found no imaginary mode at its own wavevectors."]}, "run_times": {"this_property": ["Drawing of randomly displaced supercells: 2 s on 4 vCPUs (AMD EPYC).", "r²SCAN+rVV10 single point, 146 runs (spin-polarised): from 23 s (30 atoms, 36 k-points) to 2.2 min (50 atoms, 18 k-points) on 16 vCPUs, summing to 2.8 h.", "phono3py and FourPhonon, phonon Boltzmann transport with three-phonon scattering and randomly sampled four-phonon processes, after a fit of force constants to given forces (10 atoms, 945 three-phonon q-points): 6.9 min on 16 vCPUs (AMD EPYC).", "Together these used 46 vCPU-hours."]}}